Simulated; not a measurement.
{"formula": "CuUCl6", "space_group": "C2/m", "property": "orbital make-up of the electronic states", "method": {"name": "r²SCAN+U+rVV10 (U = 3 eV on Cu), with Löwdin's projections of the states", "program": "our DFT code", "known_error": "In our tests on eleven compounds of Cr to Ni, VASP's U, which acts on other orbitals than our DFT code's, gave the d states 1 to 9 points more of the valence edge, in one made the lowest empty state another band's, and moved the d states' centre up by up to 0.4 eV and the anion's p down by up to 0.6 in the five where those were compared, while another choice of orbitals often changes a share by 10 to 60% of itself."}, "notes": ["Our DFT code projects the states on free atoms' orbitals, made orthogonal by Löwdin's method, and our own script averages over energy, so counts and shares are approximate.", "A shell's centre is the mean energy of the middle 80% of its filled states, over all its element's atoms, and its marks are the means around their 10% and 90% points. Its count includes its share of the bonds, so a formally empty shell has one too.", "Energies are from the valence-band top, and states are counted down to −12 eV, or −17 for U 6d and Cl 3p. A shell may have gaps between its marks, so its centre is a mean and needn't be a level. Weight in a distant band can pull a mark far out, and the centre too.", "The U lowers the filled states of the shell that it acts on and raises the empty ones, so these figures depend on its size.", "In reality the 5f states of U are much changed by spin–orbit coupling and by correlation, which are left out, so their figures are only a rough guide.", "The shares of the highest filled and the lowest empty state are means over any states that are degenerate with them. Those within 0.3 eV can differ, since a flatter band nearby can outweigh that state.", "The rest of the states lies in shells that aren't named, such as most elements' outer s, or in no orbital, as between the atoms. Most metals' empty p shells aren't projected on, so their neighbours' counts and shares take in part of that weight.", "The d shell of U is wide enough to take in part of the neighbours' states, so its weight in the filled states can be too high.", "The remaining notes are on the crystal's structure and ground state.", "The crystal lies 15 meV per atom above another structure of this formula, one built by analogy with a form of RbUCl₆, in space group Cm.", "A partly filled 5f shell has several states in r²SCAN, and a calculation can end in one that is up to 0.1 eV per atom above the lowest, with another gap and another ranking of the magnetic orders. In our tests against measurement, r²SCAN bound uranium's fluorides and chlorides too strongly, by 0.06 to 0.24 eV per atom, and most at its highest valences.", "The ground state's moments on uranium are the spins alone, without the orbital moments that spin–orbit coupling brings. The real moments on uranium, and their order, may be quite different, or they may vanish.", "r²SCAN puts the filled 5f levels of uranium too high and the empty ones too low, so the real gap may be much wider than r²SCAN's, as it was by 1.5 to 2 eV in our tests of three dioxides.", "With spin–orbit coupling a gap in r²SCAN+U+rVV10 is usually too narrow, so it needn't be nearer the real one than the gap without.", "r²SCAN+U+rVV10 can choose the wrong magnetic order, or give one to a crystal that really has none."], "caution": "The crystal's structure or ground state is in some doubt; see the notes after the results.", "structure": {"cell": {"a": 6.241, "b": 11.01, "c": 6.239, "beta": 110.77}, "sites": [["Cu", "2a", 0, 0, 0], ["U", "2d", 0, 0.5, 0.5], ["Cl", "4i", 0.2549, 0, 0.7445], ["Cl", "8j", 0.2428, 0.1614, 0.2422]], "relaxed_in": "r²SCAN+U+rVV10 (U = 3 eV on Cu)", "starting_structure": "a calculated one from the Alexandria database"}, "values": {"filled_shells": {"Cu 3d": {"electrons_per_atom": 9.8, "centre_eV": -1.57, "lower_mark_eV": -3.5, "upper_mark_eV": -0.5}, "U 6d": {"electrons_per_atom": 2.4, "centre_eV": null, "lower_mark_eV": null, "upper_mark_eV": -2.8}, "U 5f": {"electrons_per_atom": 2.7, "centre_eV": -1.67, "lower_mark_eV": -3.4, "upper_mark_eV": -0.5}, "Cl 3p": {"electrons_per_atom": 5.2, "centre_eV": -3.08, "lower_mark_eV": -4.5, "upper_mark_eV": -1.6}}, "shares_within_0.3_eV_of_the_valence_band_top_percent": {"Cu 3d": 56, "Cl 3p": 41, "U 5f": 2, "the rest": 1}, "shares_within_0.3_eV_of_the_conduction_band_bottom_percent": {"U 5f": 75, "Cl 3p": 20, "Cu 3d": 2, "the rest": 3}, "shares_of_the_highest_filled_state_percent": {"Cu 3d": 55, "Cl 3p": 44, "the rest": 1}, "shares_of_the_lowest_empty_state_percent": {"U 5f": 79, "Cl 3p": 16, "the rest": 4}, "other_spins_edge_below_the_valence_band_top_eV": 0.08, "other_spins_edge_above_the_conduction_band_bottom_eV": 0.33, "top_and_bottom_have_opposite_spins": false}, "ground_state": {"method": "r²SCAN+U+rVV10", "program": "our DFT code", "energy_above_hull_meV_per_atom": 15, "magnetic_order": "ferromagnetic", "kind_of_order_is_decided_in_this_method": false}, "notes_on_the_results": {"notes": ["Part of U 6d lies far down, among the s bands, which pull its lower mark down to −15.4 eV, and can pull its centre too, which comes out at −6.28 eV, so neither is given as a value.", "The remaining notes are on the crystal's structure and ground state.", "The magnetic order is undecided, since the lowest states are too close to rank with confidence."]}, "run_times": {"this_property": ["Our DFT code, r²SCAN+U+rVV10 single point with density of states (8 atoms, 5×5×5 k-mesh, 1,210-point k-mesh for the density of states, spin-polarised): 84 s on 16 vCPUs (Intel Xeon)."]}}